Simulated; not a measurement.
{"formula": "LiAlSnO4", "space_group": "Imma", "property": "spin–orbit splittings at the band edges", "method": {"name": "r²SCAN with spin–orbit coupling", "program": "dft", "known_error": "In our tests on 11 semiconductors with no atom heavier than tellurium, r²SCAN's split-off energies were typically 5% under the measured ones (in Carrier and Wei, arXiv:cond-mat/0403409), while its gaps are usually too narrow, and its spin splittings have had only one test against measurement (Sakano et al., arXiv:1205.3005)."}, "notes": ["The bands, and so the gap, were made self-consistent with spin–orbit coupling, with no atom moved.", "The crystal has an inversion, which with time reversal keeps every level twofold, so no band's spins are split.", "The remaining notes are on the crystal's structure and ground state.", "The gap in r²SCAN is typically 20 to 30% too narrow, by our tests."], "structure": {"cell": {"a": 5.751, "b": 6.192, "c": 8.39}, "sites": [["Li", "4e", 0, 0.25, 0.6282], ["Al", "4c", 0.25, 0.25, 0.25], ["Sn", "4a", 0, 0, 0], ["O", "8h", 0, 0.0405, 0.2427], ["O", "8i", 0.2387, 0.25, 0.0173]], "relaxed_in": "r²SCAN", "starting_structure": "a calculated one from the Alexandria database"}, "values": {"r²SCAN_gap_without_the_coupling_eV": 3.89, "r²SCAN_gap_with_the_coupling_eV": 3.89, "valence_top_at": "Γ", "conduction_bottom_at": "Γ", "valence_spin_splitting_meV": 0, "valence_spin_splitting_coefficient_α_eV_Å": 0, "conduction_spin_splitting_meV": 0, "conduction_spin_splitting_coefficient_α_eV_Å": 0}, "ground_state": {"method": "r²SCAN", "program": "dft", "energy_above_hull_meV_per_atom": 57, "magnetic_order": "none"}, "notes_on_the_results": {"notes": ["Without the coupling, neither edge is a threefold level that lies clear of the other bands, so no split-off energy is given."]}, "run_times": {"this_property": ["r²SCAN+SOC single point with band energies (14 atoms, 4×4×4 k-mesh, with a search for the band edges over many further k-points): 11 s on 16 vCPUs (Intel Xeon)."]}}